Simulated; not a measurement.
{"formula": "Cu6AuGe2", "space_group": "Immm", "property": "Mössbauer parameters", "of": {"nucleus": "197Au"}, "method": {"name": "r²SCAN", "program": "dft", "known_error": "Those of linear gold(I) were 11 to 38% too small, and those of square-planar gold(III) up to 1.9 mm/s off, most of all where the measured one is near zero."}, "notes": ["Spin–orbit coupling is left out, which can move the gradients at and beside Au. In our tests it moved some heavy elements' by next to nothing, and Bi's in Bi₂Se₃ by over half."], "values": {"sites": {"Au": {"isomer_shift_mm_per_s": null, "quadrupole_splitting_mm_per_s": -1.58, "Vzz_1e21_V_per_m2": -14.6, "asymmetry": 0.33, "Vzz_axis": "along a (towards a neighbouring Au)"}}}, "structure": {"cell": {"a": 2.755, "b": 7.054, "c": 12.4}, "sites": [["Cu", "4g", 0, 0.3298, 0], ["Cu", "8l", 0, 0.1751, 0.174], ["Au", "2b", 0, 0.5, 0.5], ["Ge", "4i", 0, 0, 0.3475]], "relaxed_in": "r²SCAN", "starting_structure": "a calculated one from the Alexandria database"}, "ground_state": {"method": "r²SCAN", "program": "dft", "energy_above_hull_meV_per_atom": 116, "magnetic_order": "none"}, "notes_on_the_results": {"notes": ["The parameters are for atoms at rest. Velocities are for the γ ray of 77.3 keV. The splitting has the sign of eQVzz, for the ground level's tabulated quadrupole moment Q of +547 mb (Stone, IAEA, INDC(NDS)-0833, 2021).", "At Au the isomer shift comes out as +0.84 mm/s.", "By Löwdin's projections in the DFT code, Au's d orbitals hold 9.73 electrons, and dxy + dx²−y² − (dxz + dyz)/2 − dz² is +0.03, with z along the axis of Vzz. These counts move charge from anions to cations, so they compare only between sites with like neighbours, and to about 0.03 electron. A positive imbalance makes Vzz more positive, but uneven p orbitals, which aren't counted, often outweigh it.", "The isomer shift is against a source in Pt, from the density at the nucleus by a straight line that is fitted to the measured shifts of 12 sites. It misses those by nearly a fifth of their range, so the shift isn't given as a value."]}, "run_times": {"this_property": ["r²SCAN single point with electric field gradients (9 atoms, 3,888 k-points): 33 s on 16 vCPUs (Intel Xeon).", "r²SCAN single point with electric field gradients on a coarser k-mesh as a check (9 atoms, 1,568 k-points): 1.7 min on 4 vCPUs (Intel Xeon).", "r²SCAN single point (9 atoms, 768 k-points): 64 s on 4 vCPUs (Intel Xeon).", "Together these used 20 vCPU-minutes."]}}